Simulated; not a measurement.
{"step": "H2O* + I* → HI* + OH*", "covered_by": "I*, 7 in the cell, or 6.2 a nm²", "face": "Mo(110)", "about": "Part of a network of reactions for the thermal atomic layer deposition of Mo on itself. The slab was cut from the crystal at rev-vdW-DF2's lattice (a = 3.149 Å), and is 6.7 Å thick, with its lowest 50% of atoms held. In rev-vdW-DF2's tests of this slab with Cl, CO and an adatom, a finer k-mesh than the energies' moved an energy of adsorption by up to 0.03 eV (1.5%), a wider cell (where the site was the same) by 0.02 eV (0.8%), and more held layers by 0.02 eV (0.9%), where the percentages are of those energies' mean size. ", "method": "Plane-wave PAW DFT in our DFT code. rev-vdW-DF2 made the structures and vibrations, from starts that learned potentials proposed, and r²SCAN+rVV10, optB88-vdW and RPBE are single points on those structures. optB88-vdW is close kin to rev-vdW-DF2, so their agreement shows little. RPBE has no dispersion, so it binds large fragments too weakly, to the slab and to each other. A star marks what is adsorbed. Energies are electronic, with no zero-point energy unless they say so. PET-MAD ran with D3 dispersion. The slab is Mo64, with its lowest 32 atoms held, in a cell of 1.12 nm² by 25 Å, with a dipole correction. Its k-mesh is 2×2 shifted for structures and 3×3 for energies, which are extrapolated from a Gaussian smearing of 0.2 eV. Each energy had a search for lower electronic states. rev-vdW-DF2's also tested for a magnet, and the other methods have spin only where it found one. In a bond or a structure the slab's atoms are marked (s) and the layer's (l), and z is from the slab's highest atom under the layer alone. Atoms count as bonded within 1.22 times the sum of their covalent radii plus 0.1 Å, and hollows of different stacking aren't told apart. Wavenumbers are with the slab held still, so by the reduced mass the stretch of a bond to one of its atoms is too low, by up to about half where that atom is much the lighter. The layer is held still too, so the stretch of a heavy atom's bond to one of its light atoms can be several times too low. The layer's copies are spectators, and whatever the equation names is added to them. Every structure has that same count, which stay whole on the slab but are arranged anew, and its energy is taken against the layer alone, as its own search arranged it, which needn't be the lowest way. What is added can squeeze the spectators into the rest of a small cell, which can cost more than on a wide face at this coverage. Only a metal atom that is added, bare or in a complex, may bond to spectators, and not if one of its ligands is their like. Any other bond to one counts as another species, and so as another step. Whether such a layer would form, or last at a process's temperature, isn't tested here. Each reactant and product is at its lowest found, in a cell of its own with the whole layer.", "the_layer_alone_in_rev-vdW-DF2": {"copies_by_their_bonds": {"I to 3 Mo": 6, "I to 4 Mo": 1}}, "search": "The learned potential PET-MAD began 18 scans and 40 guesses with the bonds half made, tried tops in 64 further arrangements of the spectators, and refined the lowest. DFT tried 2 of its lowest paths, and a lower one may exist. Moves between sites, of the spectators too, are taken to be faster than the step.", "known_errors": ["Against 15 barriers of small molecules on Ru, Rh, Ir and NiAl, derived from measurements (three are those of functionals that match molecular beams, one of them RPBE), the mean absolute error was 0.41 eV (46% of the mean size) in rev-vdW-DF2, 0.50 (55%) in r²SCAN+rVV10, 0.35 (39%) in optB88-vdW and 0.16 (18%) in RPBE. On average rev-vdW-DF2 put the 7 from the gas 0.56 eV (77%) too low, the 5 splittings on the surface 0.29 eV (31%) too low and the 3 recombinations 0.28 eV (22%) too high. In rev-vdW-DF2, 29 differences between them of over 0.2 eV (0.87 on average) were 58% off, and 86% had the right sign. So rev-vdW-DF2 missed our pass mark (0.2 eV and 25%, with differences under 50% off and 85% right in sign). RPBE met it. Trends between faces are barely tested. No measured case had a halogen, a precursor or a large ligand, or was on Mo or a silicide.", "That check is of clean faces. Among spectators only two values were checked, water's binding among O on Ru and CO's barrier to burning among O on Rh (with 0.44 of a layer, against the measured 0.5), and the mean absolute error was 0.18 eV (20% of the mean size) in rev-vdW-DF2, 0.33 (37%) in r²SCAN+rVV10, 0.18 (21%) in optB88-vdW and 0.27 (30%) in RPBE. These are too few for a pass.", "A lower arrangement may exist. A fragment that is no step's reactant has seldom had such a start.", "Of 161 random states and tops on covered faces, a search twice as long from another seed found one lower by over 0.1 eV for 29 (18%), by 1.12 eV at most, and only a higher one for 25. It found one for 1 of the 2 that had none.", "In 14 random cases with no spin in the narrower cells, VASP's r²SCAN+rVV10 gave the saddles' heights over their two ends within 0.008 eV of this program's on average (1.0% of their mean size), and 0.04 eV at worst."], "outcome": "On the lowest proposed path DFT couldn't converge this step's saddle, so the barrier is only an estimate, which may be too high or too low. The top is no stationary point: DFT relaxed it with its reacting coordinates held where PET-MAD's path was highest, and with springs on any other bond within the adsorbate that was about to part. ", "top_above_the_reactants_eV": {"clean": {"rev-vdW-DF2": 1.25, "r²SCAN+rVV10": 1.38, "optB88-vdW": 1.22, "RPBE": 1.42}}, "top_above_the_products_eV": {"clean": {"rev-vdW-DF2": 0.24, "r²SCAN+rVV10": 0.29, "optB88-vdW": 0.23, "RPBE": 0.22}}, "reaction_energy_eV": {"covered": {"rev-vdW-DF2": 1.01, "r²SCAN+rVV10": 1.09, "optB88-vdW": 0.98, "RPBE": 1.13, "range": "0.15 eV, 14% of their mean size (0.11 eV without RPBE)", "signs": "agree"}, "clean": {"rev-vdW-DF2": 1.01, "r²SCAN+rVV10": 1.08, "optB88-vdW": 0.98, "RPBE": 1.2}}, "in_rev-vdW-DF2": {"apart": {"H2O*": "O to 1 Mo", "I*": "I to 3 Mo", "HI*": "I to 3 Mo", "OH*": "O to 3 Mo"}, "at_the_top": {"bonds_to_the_slab_Å": {"O1–Mo(s)": [2.22, 2.34]}, "own_bonds_Å": {"O1–H2": 1.07, "O1–H3": 0.99}, "bader_charge_e": -0.69, "bader_charges_e": {"O1": -1.19, "H2": 0.51, "H3": 0.56, "I4": -0.57}, "work_function_eV": {"the_layer_alone": 4.12, "with_it": 5.13}, "wavenumbers_cm-1": "16 35 66 234 244 416 589 641 822 1406 2061 3284", "to_the_nearest_spectators_Å": ["H3–I(l) 2.43", "O1–I(l) 3.38", "I4–I(l) 3.74"], "structure_Å": "O1 0.00 0.00 1.75; H2 -0.16 -0.66 2.58; H3 -0.05 0.89 2.18; I4 -0.74 -1.28 4.55; Mo(s) -1.12 0.02 -0.17; Mo(s) 1.57 -0.01 0.02; I(l) -0.23 3.31 2.28; I(l) 3.28 0.65 2.24; I(l) -0.33 -4.14 2.17"}}, "notes": ["Where a top lies below the reactants or the products, the barrier is only the rise to the higher of those."], "doubts": ["Some of these results are doubtful; see the notes after them."], "notes_on_the_results": {"doubts": ["In rev-vdW-DF2 1 of 5 starts of HI* on the clean face didn't stay as they were. The lowest of those became H* + I*, 2.49 eV below the given state, which may be short-lived."]}, "run_times": ["a search for a fragment's layers with the learned potential PET-MAD (74 atoms): 528 s on 16 vCPUs (AMD EPYC).", "anneals by molecular dynamics, and relaxations with a learned potential, and not DFT (71 atoms): 73 s on one shared H100.", "relaxations with a learned potential, and not DFT (71 atoms): 1 s on one shared H100.", "rev-vdW-DF2 relaxation of a slab in our DFT code, 4 runs (71 atoms): 49 to 97 s each on 16 vCPUs (AMD EPYC).", "rev-vdW-DF2 single point on a slab in our DFT code, with a search for lower electronic states, 4 runs (71 to 75 atoms): 24 to 451 s each on 16 vCPUs (AMD EPYC).", "a search for a fragment's poses with the learned potential PET-MAD (67 atoms): 46 s on 16 vCPUs (AMD EPYC).", "a search for a step's saddles with the learned potential PET-MAD, 2 runs (68 to 75 atoms): 838 to 1,282 s each on 16 vCPUs (AMD EPYC, Intel Xeon).", "a search for a fragment's poses among spectators with the learned potential PET-MAD (74 atoms): 206 s on 16 vCPUs (Intel Xeon).", "rev-vdW-DF2 search for a saddle and its ends in our DFT code, with the learned potential PET-MAD choosing the steps (75 atoms): 1,250 s on 16 vCPUs (AMD EPYC).", "r²SCAN+rVV10 single point on a slab in our DFT code, with a search for lower electronic states, 2 runs (71 to 75 atoms): 271 to 359 s each on 16 vCPUs (AMD EPYC).", "optB88-vdW single point on a slab in our DFT code, with a search for lower electronic states, 2 runs (71 to 75 atoms): 50 to 115 s each on 16 vCPUs (AMD EPYC, Intel Xeon).", "RPBE single point on a slab in our DFT code, with a search for lower electronic states, 2 runs (71 to 75 atoms): 38 to 66 s each on 16 vCPUs (AMD EPYC).", "rev-vdW-DF2 force constants of an adsorbate by finite differences in our DFT code (75 atoms): 391 s on 16 vCPUs (AMD EPYC)."]}